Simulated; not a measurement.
{"step": "Al(C2H5)2F* → Al(C2H5)F* + C2H5*", "face": "CoAl(110)", "about": "Part of a network of reactions for the thermal atomic layer deposition of CoAl on itself. The slab was cut from the crystal at rev-vdW-DF2's lattice (a = 2.839 Å), and is 6.2 Å thick, with its lowest 50% of atoms held and Al and Co outermost. It's the face that NiAl and RhAl have lowest in rev-vdW-DF2, and its surface energy is 5% above that of CoAl's own lowest, (210), at the middle of the film's range of chemical potentials. In rev-vdW-DF2's tests of this slab with Cl, CO and an adatom, a finer k-mesh than the energies' moved an energy of adsorption by up to 0.02 eV (0.8%), a wider cell (where the site was the same) by 0.006 eV (0.3%), and more held layers by 0.04 eV (1.9%), where the percentages are of those energies' mean size. The clean slab has no moment in rev-vdW-DF2, but r²SCAN+rVV10 has a magnetic state that is 41 meV an atom lower, which isn't used.", "method": "Plane-wave PAW DFT in our DFT code. rev-vdW-DF2 made the structures and vibrations, from starts that learned potentials proposed, and r²SCAN+rVV10, optB88-vdW and RPBE are single points on those structures. optB88-vdW is close kin to rev-vdW-DF2, so their agreement shows little, and RPBE has no dispersion, so it binds large fragments too weakly. A star marks what is adsorbed. Each fragment is alone in its cell on a clean face, where a film that grows is crowded and rough. Energies are electronic, with no zero-point energy unless they say so. The slab is Al32Co32, with its lowest 32 atoms held, in a cell of 0.91 nm² by 25 Å, with a dipole correction. Its k-mesh is 2×2 shifted for structures and 3×3 shifted for energies, which are extrapolated from a Gaussian smearing of 0.2 eV. Each energy had a search for lower electronic states. rev-vdW-DF2's also tested for a magnet, and the other methods have spin only where it found one. Wavenumbers are with the slab held still, so by the reduced mass the stretch of a bond to one of its atoms is too low, by up to about half where that atom is much the lighter. Reactants and products are each at their lowest found, and apart, from runs that aren't among those timed here. Free molecules and solids were relaxed in rev-vdW-DF2 too, in cells and meshes of their own, and each method has one cutoff for them and the slab. Atoms count as bonded within 1.22 times the sum of their covalent radii plus 0.1 Å, and hollows of different stacking aren't told apart.", "search": "The learned potential PET-MAD began 18 scans and 40 guesses with the bonds half made, and refined the lowest, which it also tried at 24 other places. Another learned potential climbed from 32 copies of the lowest tops. DFT tried 4 of the lowest paths, and a lower one may exist. Moves between sites and conformers are taken to be faster than the step. One calculator jumped between all these structures, which is the likely cause of any warning on its trajectory's energy.", "known_errors": ["Against 15 barriers of small molecules on Ru, Rh, Ir and NiAl, derived from measurements (three are those of functionals that match molecular beams, one of them RPBE), the mean absolute error was 0.41 eV (46% of the mean size) in rev-vdW-DF2, 0.50 (55%) in r²SCAN+rVV10, 0.35 (39%) in optB88-vdW and 0.16 (18%) in RPBE. On average rev-vdW-DF2 put the 7 from the gas 0.56 eV (77%) too low, the 5 splittings on the surface 0.29 eV (31%) too low and the 3 recombinations 0.28 eV (22%) too high. In rev-vdW-DF2, 29 differences between them of over 0.2 eV (0.87 on average) were 58% off, and 86% had the right sign. So rev-vdW-DF2 missed our pass mark (0.2 eV and 25%, with differences under 50% off and 85% right in sign). RPBE met it. Trends between faces are barely tested. No measured case had a halogen, a precursor or a large ligand, or was on Mo or a silicide.", "In all 26 whole reactions that were checked against tabulated enthalpies (of metal halides, carbonyls and RuO₄), all four methods put the way from the gaseous precursor to the film too far uphill, by a mean 1.6 to 1.9 eV a molecule (47% to 57% of the mean size). Their spread doesn't show this error, and how it's shared among the steps is unknown.", "A random 162 steps were searched again on PET-MAD alone, about three times as hard and from another seed. In rev-vdW-DF2 its top was over 0.1 eV lower (about 14% of a typical barrier) in 24, and that much higher in 11. Only 10 of the lower ones were converged saddles that lead to the products, and those were at most 0.5 eV lower.", "As a test of the program alone, VASP made r²SCAN+rVV10 single points on the same structures for 1099 steps of smaller fragments without spin. Its barriers differed from our DFT code's by a mean 0.004 eV (0.6% of their mean size), and by at most 0.03."], "outcome": "The top is a saddle that was converged on DFT's forces, with a negative curvature along its mode. DFT relaxations from its two sides gave the structures before and after it. Those could stop at 0.05 eV/Å, so either may be a shelf and no true minimum.", "top_above_the_reactants_eV": {"rev-vdW-DF2": 0.0, "r²SCAN+rVV10": 0.01, "optB88-vdW": 0.02, "RPBE": 0.05, "range": "0.05 eV, of values near zero (0.02 eV without RPBE)"}, "top_above_the_free_molecule_eV": {"rev-vdW-DF2": -1.81, "r²SCAN+rVV10": -2.09, "optB88-vdW": -1.78, "RPBE": -0.49, "range": "1.60 eV, 104% of their mean size (0.31 eV without RPBE)", "signs": "agree"}, "reaction_energy_eV": {"rev-vdW-DF2": -0.38, "r²SCAN+rVV10": -0.42, "optB88-vdW": -0.3, "RPBE": -0.39, "range": "0.12 eV, 32% of their mean size (0.12 eV without RPBE)", "signs": "agree"}, "rates": {"about": "By transition-state theory, at kT/h over the highest in free energy of the top and the two sides, with no tunnelling, diffusion or count of equivalent paths. Where two fragments meet, a constant is per site, and is to be multiplied by both coverages. The adsorbate's atoms vibrate harmonically on a rigid slab, with imaginary modes and those under 50 cm⁻¹ raised to that, which understates the entropy of what is loosely bound.", "°C": [200, 300, 400], "forward": {"rev-vdW-DF2_zero_point_change_to_the_top_eV": -0.02, "rev-vdW-DF2_prefactor_over_the_top_at_300_°C_per_s": "3.0e+12", "log10_rate_constant_per_s": {"rev-vdW-DF2": [12.6, 12.6, 12.6], "r²SCAN+rVV10": [12.6, 12.6, 12.6], "optB88-vdW": [12.5, 12.5, 12.5], "RPBE": [12.2, 12.2, 12.3], "range": [0.4, 0.4, 0.3], "range_without_RPBE": [0.1, 0.1, 0.1]}}, "backward": {"rev-vdW-DF2_zero_point_change_to_the_top_eV": 0.04, "rev-vdW-DF2_prefactor_over_the_top_at_300_°C_per_s": "9.5e+11", "log10_rate_constant_per_s": {"rev-vdW-DF2": [7.5, 8.3, 8.8], "r²SCAN+rVV10": [7.0, 7.9, 8.5], "optB88-vdW": [8.2, 8.8, 9.3], "RPBE": [6.9, 7.7, 8.4], "range": [1.3, 1.1, 0.9], "range_without_RPBE": [1.2, 0.9, 0.8]}}, "from_the_gas": {"about": "Of an ideal gas that is trapped at every collision, and then either leaves or takes this step, on 15 sites a nm².", "collisions_per_site_and_s_at_10_Pa": [7900.0, 7200.0, 6600.0], "log10_chance_per_collision": {"rev-vdW-DF2": [0.0, 0.0, 0.0], "r²SCAN+rVV10": [0.0, 0.0, 0.0], "optB88-vdW": [0.0, 0.0, 0.0], "RPBE": [-1.7, -2.5, -3.0], "range": [1.7, 2.5, 3.0], "range_without_RPBE": [0.0, 0.0, 0.0]}}}, "in_rev-vdW-DF2": {"apart": {"Al(C2H5)2F*": "Al to 2 Al and 2 Co; C to 1 Co; F to 1 Al", "Al(C2H5)F*": "Al to 2 Al and 2 Co; F to 1 Al", "C2H5*": "C to 1 Al and 2 Co"}, "along_the_path": {"before": {"eV_against_the_top_on_the_structures_mesh": -0.01, "parting_Al1–C9_Å": 2.31, "bonded": "Al to 2 Al and 2 Co; C to 1 Co; F to 1 Al"}, "top": {"eV_against_the_top_on_the_structures_mesh": 0.0, "parting_Al1–C9_Å": 2.45, "bonded": "Al to 2 Al and 2 Co; C to 1 Co; F to 1 Al"}, "after": {"eV_against_the_top_on_the_structures_mesh": -0.29, "parting_Al1–C9_Å": 3.34, "bonded": "Al to 2 Al and 2 Co; C to 2 Co; H to 1 Co; F to 1 Al"}}, "at_the_top": {"bonds_to_the_slab_Å": {"Al1–Co(s)": [2.41, 2.52], "Al1–Al(s)": [2.69, 2.93], "C9–Co(s)": [2.13], "F16–Al(s)": [1.94]}, "own_bonds_Å": {"Al1–C2": 1.97, "C2–C5": 1.53, "Al1–C9": 2.45, "C9–C12": 1.54, "Al1–F16": 1.83}, "bader_charge_e": -0.07, "bader_charges_e": {"Al1": 2.01, "C2": -0.65, "C5": 0.04, "C9": -0.38, "C12": 0.01, "F16": -0.95}, "work_function_eV": {"clean": 5.0, "with_it": 4.61}, "d_band_centre_of_the_bonded_atoms_when_clean_eV": -0.72, "largest_move_of_a_slab_atom_Å": 0.26, "wavenumbers_cm-1": "72i 51 71 93 99 123 141 186 189 206 215 233 241 278 303 364 493 548 584 615 886 899 935 945 960 994 1155 1167 1177 1212 1363 1369 1390 1394 1418 1433 1435 1451 2715 2840 2896 2907 2913 2947 2950 2970 2974 2990", "structure_Å": "Al1 0.00 0.00 1.90; C2 -0.90 -0.10 3.66; H3 -0.71 -1.13 3.99; H4 -0.37 0.55 4.37; C5 -2.41 0.18 3.70; H6 -2.96 -0.51 3.04; H7 -2.66 1.20 3.36; H8 -2.83 0.05 4.71; C9 1.18 2.14 2.04; H10 2.08 2.79 1.93; H11 1.60 1.36 2.71; C12 0.15 2.97 2.83; H13 0.02 3.98 2.39; H14 -0.86 2.53 2.86; H15 0.49 3.12 3.87; F16 1.57 -0.93 2.05; Al(s) -1.65 1.40 -0.07; Al(s) 1.75 -0.98 0.12; Co(s) 0.84 1.47 0.04; Co(s) -0.79 -0.91 -0.18"}}, "notes": ["No barrier was sought between the gas and its adsorbed state."], "run_times": ["a search for a fragment's poses with the learned potential PET-MAD (80 atoms): 555 s on 16 vCPUs (AMD EPYC).", "a search for a step's saddles with the learned potential PET-MAD (80 atoms): 544 s on 16 vCPUs (Intel Xeon).", "rev-vdW-DF2 search for a saddle and its ends in our DFT code, with the learned potential PET-MAD choosing the steps (80 atoms): 484 s on 16 vCPUs (AMD EPYC).", "rev-vdW-DF2 relaxation of a slab in our DFT code (64 atoms): 17 s on 16 vCPUs (AMD EPYC).", "rev-vdW-DF2 single point on a slab in our DFT code, with a search for lower electronic states, 3 runs (64 to 80 atoms): 11 to 945 s each on 16 vCPUs (AMD EPYC, Intel Xeon).", "r²SCAN+rVV10 single point on a slab in our DFT code, with a search for lower electronic states, 2 runs (64 to 80 atoms): 66 to 83 s each on 16 vCPUs (AMD EPYC).", "optB88-vdW single point on a slab in our DFT code, with a search for lower electronic states, 2 runs (64 to 80 atoms): 23 to 49 s each on 16 vCPUs (AMD EPYC, Intel Xeon).", "RPBE single point on a slab in our DFT code, with a search for lower electronic states, 2 runs (64 to 80 atoms): 18 to 107 s each on 16 vCPUs (AMD EPYC, Intel Xeon).", "searches for saddles and their ends with a learned potential, and not DFT (80 atoms): 9 s on one shared H100.", "rev-vdW-DF2 force constants of an adsorbate by finite differences in our DFT code, 3 runs (80 atoms): 393 to 1,555 s each on 16 vCPUs (Intel Xeon)."]}